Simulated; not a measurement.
{"formula": "Pd3P2S8", "space_group": "P-3m1", "property": "point defect", "of": {"defect": "interstitial Li"}, "method": {"name": "DD-RSH-CAM supercell at one k-point, with the atoms held where r²SCAN+rVV10 left them after a search in PBEsol, and corrected for its size", "program": "VASP 6.6.1, with our DFT code for the band gap and the permittivities, and pydefect 0.10.1 for the correction", "known_error": "This sort of defect wasn't checked systematically, but donors' levels deeper than 0.1 eV were 0.4 eV from measured ones on average, and anion vacancies' 0.2 eV."}, "notes": ["Charges from +1 to −1 were calculated, in a supercell of 52 atoms whose images lie 10.0 Å apart. There, at one mean-value k-point, away from Γ, VASP relaxed seven defect structures with PBEsol, and then, with r²SCAN+rVV10, the best at each charge that the defect held. A relaxation stops, often at its first step in the second functional, once it is predicted to gain under 4 meV more in the first or 8 meV in the second, and that gain is counted. One that runs out of steps may have up to 50 meV left. The size correction (after Kumagai and Oba) uses a static permittivity of 6.9 to 8.1 by axis.", "VASP then ran DD-RSH-CAM on three of the defect's structures and on the perfect cell, with the atoms held. Those are the states that were stable in r²SCAN or might become so, and the hybrid hasn't tested any other charge. The valence-band top is the perfect cell's highest level, moved by r²SCAN's step from its k-point to the true top, and the gap of 3.3 eV is DD-RSH-CAM's by our DFT code. DD-RSH-CAM's share of exact exchange falls from 100% at short range to 16% at long range, which is the inverse of the crystal's electronic permittivity, and is half way between at 0.4 Å. Where a band edge is made of d levels whose shell isn't full, DD-RSH-CAM's gap can be far too wide: by 1 to 3 eV in the monoxides from MnO to NiO (Liu et al., 2020, J. Phys.: Condens. Matter 32, 015502). In our tests it is 0.7 eV too wide in TiO₂, whose shell is empty, and in LiCoO₂, whose cobalt has no moment, it is 6.5 eV where HSE06 gives 4.2.", "Only its likeliest places were calculated, so a lower one may have been missed. Only the nearest neighbours are listed, so longer bonds may be left out.", "The remaining notes are on the crystal's structure and ground state.", "The gap in r²SCAN+rVV10 is typically 20 to 30% too narrow, by our tests."], "caution": "Some of these results are doubtful; see the notes after them.", "structure": {"cell": {"a": 6.882, "c": 7.242}, "sites": [["Pd", "3e", 0.5, 0, 0], ["P", "2d", "1/3", "2/3", 0.3333], ["S", "2d", "1/3", "2/3", 0.5972], ["S", "6i", 0.1794, 0.8206, 0.1872]], "relaxed_in": "r²SCAN+rVV10", "starting_structure": "a measured one from the Crystallography Open Database"}, "values": {"host_band_gap_eV": 3.25, "stable_charges": [1, 0], "further_charges_may_be_stable": true, "transition_levels": [{"charges": "+1/0", "above_valence_band_eV": 2.3, "below_conduction_band_eV": 0.95}]}, "ground_state": {"method": "r²SCAN+rVV10", "program": "our DFT code", "energy_above_hull_meV_per_atom": 0, "magnetic_order": "none"}, "notes_on_the_results": {"notes": ["As the Fermi level rises through the gap, the defect's charge goes from +1 to 0. (+1/0) lies 2.30 eV above the valence-band top and 0.95 eV below the conduction-band bottom. No negative state was found to be stable in the gap (but no starting structure put a second electron into the first one's distortion).", "Counting from the valence-band top, the study from r²SCAN+rVV10's energies, in HSE06's gap of 2.6 eV, has (+1/0) at 2.11 eV. That puts (+1/0) 0.48 eV below HSE06's conduction-band bottom. That study's energy at a charge of 0 isn't plain r²SCAN's, whose self-interaction tends to spread a carrier. The trapped electron's energy is taken from its orbital, as calculated in the same structure without that carrier. Not all of that study's levels are settled.", "At a charge of +1, it has 6 S at 3.01 to 3.19 Å. At a charge of 0, with one unpaired electron and 62% of the atoms' spin on one Pd, it has 4 S at 2.53 to 2.57 Å and 2 P at 2.94 Å.", "At a charge of 0, DD-RSH-CAM leaves a force of 1.1 eV/Å, net of any in the perfect cell, on an atom, so that state might gain up to some tenths of an eV by relaxing. With self-interaction taken out, the study in r²SCAN traps an electron 0.48 eV from the conduction-band bottom, at a charge of 0. Methods can differ by half an eV or more on such a carrier, even on one structure."]}, "run_times": {"this_property": ["Our DFT code, r²SCAN DFPT permittivity and Born charges with their ground state (13 atoms, 4×4×4 k-mesh, further k-points of its own for the field's response): 11 s on 16 vCPUs (AMD EPYC).", "Our DFT code, RPA@r²SCAN dielectric matrix at one q-point with its ground state (13 atoms, 9 k-points, 1,239 empty bands, 150 eV screening cutoff): 44 s on 16 vCPUs (AMD EPYC).", "Our DFT code, DD-RSH-CAM single point (13 atoms, 48 k-points): 36 s on 16 vCPUs (AMD EPYC).", "Our DFT code, DD-RSH-CAM's screened stand-in single point with band energies (13 atoms, 48 k-points, bands at 1 k-point): 75 s on 16 vCPUs (AMD EPYC).", "Our DFT code, r²SCAN single point, 2 runs (13 atoms): 10 s (48 k-points) and 12 s (144 k-points) on 4 vCPUs (AMD EPYC).", "Our DFT code, r²SCAN single point with band energies, 3 runs (13 atoms): from 9 s (48 k-points, bands at 19 k-points) to 13 s (48 k-points, bands at 40 k-points) on 4 vCPUs (AMD EPYC), summing to 33 s.", "Our DFT code, HSE06 single point (13 atoms, 48 k-points): 34 s on 16 vCPUs (AMD EPYC).", "Our DFT code, r²SCAN DFPT Γ-point phonons, permittivity and Born charges with their ground state (13 atoms, 4×4×4 k-mesh, further k-points of its own for the field's response): 40 s on 16 vCPUs (AMD EPYC).", "pydefect, finite-size charge corrections, 15 runs: 2 to 3 s each on 4 vCPUs, summing to 33 s.", "Its runs, timed or not, include those on the perfect crystal, and the semilocal search for the defect's structures."]}}